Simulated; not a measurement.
{"formula": "MgZrTi", "space_group": "P4/nmm", "property": "relaxed structure and formation energy", "method": {"name": "r²SCAN", "program": "dft", "known_error": "On alloys and other crystals with few anions or none in our tests, it missed measured formation enthalpies by 0.05 eV per atom and volumes by 1.5% on average. Its competing phases and elements may have used any of our builds. Put on one zero, their energies agreed within 0.13 meV per atom in nine of ten, but about one magnetic run in fifty ended in another state."}, "notes": ["A learned potential took the relaxation's first steps, and DFT finished it. No distortion of lower symmetry was looked for, except any that an order of spins or orbitals brings, so the crystal may be unstable against one.", "The hull is built from a list of measured and predicted phases of these elements, in the same method. Most of those were relaxed by a learned potential and then loosely by DFT, which in a few left the potential's cell as it was.", "In our tests the cohesive energies of 22 transition metals missed by 0.4 eV per atom on average, and a compound carries its elements' errors in proportion.", "The states at the Fermi level are averaged over about 0.1 eV.", "The formation energy is relative to hcp Mg, ω-Zr (lower in r²SCAN than its usual form) and ω-Ti (lower in r²SCAN than its usual form).", "Our list of phases has no other structure of this formula, so none was compared."], "structure": {"origin_choice": 2, "cell": {"a": 3.023, "c": 13.718}, "sites": [["Mg", "2c", 0.25, 0.25, 0.0894], ["Zr", "2c", 0.25, 0.25, 0.7254], ["Ti", "2c", 0.25, 0.25, 0.4299]], "relaxed_in": "r²SCAN", "before_relaxation": {"source": "a calculated one from the Alexandria database", "space_group": "P4/nmm", "origin_choice": 2, "cell": {"a": 3.023, "c": 13.735}, "sites": [["Mg", "2c", 0.25, 0.25, 0.09], ["Zr", "2c", 0.25, 0.25, 0.7261], ["Ti", "2c", 0.25, 0.25, 0.43]]}}, "values": {"formation_energy_eV_per_atom": 0.015, "energy_above_hull_meV_per_atom": 31, "cohesive_energy_eV_per_atom": 4.01, "band_gap_eV": 0.0, "states_at_fermi_level_per_eV_per_atom": 0.98, "unenhanced_sommerfeld_coefficient_mJ_per_K2_per_mol_of_atoms": 2.3, "density_g_per_cm3": 4.33, "volume_Å3_per_atom": 20.89, "magnetic_order": "none", "dimensions_of_bonding": 3, "is_polar": false, "nearest_neighbours_Å": {"Ti–Ti": 2.88, "Mg–Mg": 3.02, "Zr–Ti": 3.02}, "neighbours": {"Mg": "8 Mg (4 at 3.02 and 4 at 3.25 Å) and 4 Zr at 3.32 Å [cuboctahedron]", "Zr": "4 Ti at 3.02 Å, 4 Zr at 3.02 Å and 4 Mg at 3.32 Å [cuboctahedron]", "Ti": "8 Ti (4 at 2.88 and 4 at 3.02 Å) and 4 Zr at 3.02 Å [cuboctahedron]"}, "lowest_mixture_of_other_formulas": [{"formula": "MgZr", "space_group": "P4/nmm", "share_of_atoms": 0.667, "formation_energy_eV_per_atom": -0.023, "structure_is_from": "OQMD"}, {"formula": "Ti", "share_of_atoms": 0.333}], "energy_above_that_mixture_meV_per_atom": 31}, "notes_on_the_results": {"notes": ["No lower state came from starting with parallel or opposed spins."]}, "run_times": {"relaxation_and_ground_state": ["The learned potential PET-MAD, first guess at the structure, which DFT may not use (6 atoms): 13 s on 4 vCPUs (AMD EPYC).", "r²SCAN single point, 14 runs: from 6 s (6 atoms, 324 k-points, light settings) to 24 s (12 atoms, 162 k-points, spin-polarised, light settings) on 4 vCPUs, summing to 3.1 min.", "r²SCAN single point, 3 runs (12 atoms, spin-polarised, light settings): from 9 s (196 k-points) to 20 s (200 k-points) on 16 vCPUs (AMD EPYC), summing to 40 s.", "r²SCAN relaxation (6 atoms, 288 k-points, 8 steps): 18 s on 4 vCPUs (AMD EPYC).", "r²SCAN single point with band energies (6 atoms, 324 k-points, bands at 198 k-points): 21 s on 4 vCPUs (AMD EPYC).", "Together these used 27 vCPU-minutes."]}}